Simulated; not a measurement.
{"formula": "NaPbAuS2", "space_group": "P2/c", "property": "refractive index and optical absorption", "method": {"name": "r²SCAN+rVV10 by independent particles, moved to HSE06's gap, without excitons, local fields, phonons or spin–orbit coupling", "program": "dft", "known_error": "In our tests on 54 crystals with direct gaps over 1.2 eV, it missed the refractive index measured below the gap by 3% on average, while Abbe numbers were about a quarter too high, and absorption near the edge was often only half the measured."}, "notes": ["If p, d or f levels of Pb and Au form a band edge, spin–orbit coupling mixes them, which can shrink the spread between polarisations.", "The onsets share the error of HSE06's gap. In our tests on 56 compounds of Tl, Pb or Bi, HSE06 without spin–orbit coupling missed the measured gap by 0.5 eV on average, and was usually too wide.", "The remaining notes are on the crystal's structure and ground state.", "Without spin–orbit coupling, the gap in r²SCAN+rVV10 of a compound of Pb, Bi or Po can be far wider than the real one, as it is in PbTe and Bi₂Te₃.", "With spin–orbit coupling a gap in r²SCAN+rVV10 is usually too narrow, so it needn't be nearer the real one than the gap without."], "caution": "Some of these results are doubtful; see the notes after them.", "structure": {"cell": {"a": 6.952, "b": 4.768, "c": 7.522, "beta": 101.72}, "sites": [["Na", "2e", 0, 0.4901, 0.25], ["Pb", "2f", 0.5, 0.8426, 0.25], ["Au", "2a", 0, 0, 0], ["S", "4g", 0.2785, 0.2741, 0.0484]], "relaxed_in": "r²SCAN+rVV10", "starting_structure": "a calculated one from the Alexandria database"}, "values": {"refractive_index_at_long_wavelengths": 2.64, "electronic_permittivity": 6.96, "refractive_index_at_589_nm": 2.88, "refractive_index_at_589_nm_by_polarisation": {"perpendicular to the ab plane": 2.78, "along b": 2.89, "along a": 2.96}, "birefringence_at_long_wavelengths": 0.172, "birefringence_at_589_nm": 0.178, "abbe_number": null, "onset_of_direct_absorption_at_1_per_μm_eV": 2.65, "onset_above_band_gap_eV": 1.24, "onset_of_direct_absorption_at_10_per_μm_eV": 3.17, "direct_absorption_at_589_nm_per_μm": 0, "efficiency_of_an_ideal_solar_cell_0.5_μm_thick_by_direct_absorption_percent": 5.0}, "ground_state": {"method": "r²SCAN+rVV10", "program": "dft", "energy_above_hull_meV_per_atom": 38, "magnetic_order": "none"}, "notes_on_the_results": {"notes": ["Every transition is moved up by 0.55 eV, which makes the least direct gap 2.42 eV, as in HSE06. The band gap in HSE06 is 1.41 eV, and without phonons nothing is absorbed between the two.", "The transition across r²SCAN+rVV10's least direct gap, at Γ, is allowed: its Kane energy 2|p|²/m is 1.04 eV, as a mean over polarisations.", "Some polarisation reaches 1 per μm at 2.45 eV, and at 3.04 eV all of them do, a spread of 0.60 eV. The first polarisation lies at 8° from c and the last at 28° from a, 82° apart.", "Up to 9 eV, the mean ε₂, smoothed by 0.1 eV, has a peak of 12 at 5.0 eV.", "The mean index rises by 0.2449 from 656 to 486 nm, for an Abbe number of 7.7, which doesn't count, since the crystal absorbs at or near those wavelengths.", "Sunlight (AM1.5G) offers 32.4 mA/cm² above the band gap of 1.41 eV, of which a film 500 nm thick on a mirror, with no reflection at its front, absorbs 5.1 by direct transitions. With only the radiative loss of a perfect absorber with that gap, a film's efficiency would be 5.0%. With so indirect a gap a real film also absorbs with a phonon's help, as silicon does, and could be far more efficient.", "Spin–orbit coupling, which is left out, narrows the least direct gap by 0.24 eV, and may move the onsets by as much."]}, "run_times": {"this_property": ["HSE06 single point with band energies (10 atoms, 64 k-points, bands at 2 k-points): 30 s on 16 vCPUs (Intel Xeon).", "r²SCAN+rVV10 single point with independent-particle optics (10 atoms, 72 k-points, 36-point k-mesh for the optics, 100 bands, k·p interpolation between the k-points): 48 s on 4 vCPUs (Intel Xeon).", "r²SCAN+rVV10 single point with independent-particle optics (10 atoms, 72 k-points, 1 k-point for the optics, 18 empty bands): 33 s on 4 vCPUs (Intel Xeon).", "Together these used 13 vCPU-minutes."]}}